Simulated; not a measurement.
{"formula": "Rb2NaNpF6", "space_group": "P-1", "property": "magnetic ground state among collinear orders", "method": {"name": "r²SCAN", "program": "dft", "known_error": "On compounds of Ce, Yb and the actinides in our tests, it told rightly whether a magnet has a net moment or is an antiferromagnet in 29 of 41, and gave moments to 30 of 43 that have no magnetic order."}, "notes": ["The moments are spins alone, and a site's is that within a sphere whose radius is about 0.4 of its atom's shortest bond.", "The values with spin–orbit coupling rest on a further run, with no atom moved and the spins started along c. All the others leave it out. A small change in an actinide's spin doesn't show that the coupling matters little.", "The crystal's structure is within 0.1 Å of space group C2/m.", "A partly filled 5f shell has several states in r²SCAN, and a calculation can end in one that is up to 0.1 eV per atom above the lowest, with another gap and another ranking of the magnetic orders. An order of the 5f electrons can distort a crystal far more here than it really does: in our tests it strained a cubic one by 3.5%.", "The moments on neptunium are the spins alone, without the orbital moment, which opposes the spin and is usually as large or larger. The real moments on neptunium, and their order, may be quite different, or they may vanish.", "r²SCAN puts the filled 5f levels of neptunium too high and the empty ones too low, so the real gap may be much wider than r²SCAN's, as it was by 1.5 to 2 eV in our tests of three dioxides.", "With spin–orbit coupling a gap in r²SCAN is usually too narrow, so it needn't be nearer the real one than the gap without."], "caution": "Some of these results are doubtful; see the notes after them.", "values": {"magnetic_order": "ferromagnetic", "kind_of_order_is_decided_in_this_method": false, "net_moment_μB_per_formula_unit": 4.0, "magnetisation_T": 0.25, "site_moments_μB": {"Np": 3.42}, "with_spin_orbit": {"sizes_of_spin_moments_μB": {"Np": 3.29}, "net_spin_moment_μB_per_formula_unit": 3.88}, "without_it_on_the_same_k_points": {"sizes_of_spin_moments_μB": {"Np": 3.42}, "net_spin_moment_μB_per_formula_unit": 4.0}, "list_of_orders_from_another_structure_or_filling": [{"order": "spins opposed in half of the Np–Np pairs at 6.30 Å and half at 6.39 Å", "energy_meV_per_magnetic_atom": -388}, {"order": "spins opposed in all of the Np–Np pairs at 6.30 Å and half at 6.39 Å", "energy_meV_per_magnetic_atom": 0.0}, {"order": "parallel spins", "energy_meV_per_magnetic_atom": 0}, {"order": "spins opposed in none of the Np–Np pairs at 6.30 Å and all at 6.39 Å", "energy_meV_per_magnetic_atom": 0.1}]}, "structure": {"cell": {"a": 6.309, "b": 6.313, "c": 6.466, "alpha": 119.11, "beta": 90.17, "gamma": 119.88}, "sites": [["Rb", "2i", 0.2586, 0.5145, 0.7708], ["Na", "1a", 0, 0, 0], ["Np", "1f", 0.5, 0, 0.5], ["F", "2i", 0.2069, 0.9103, 0.2036], ["F", "2i", 0.2553, 0.4984, 0.3211], ["F", "2i", 0.2921, 0.0801, 0.7922]], "relaxed_in": "r²SCAN", "starting_structure": "a calculated one, made by putting other elements into a structure from the Materials Project or the Crystallography Open Database and relaxing it with the learned potential PET-OMat"}, "ground_state": {"method": "r²SCAN", "program": "dft", "energy_above_hull_meV_per_atom": 57}, "notes_on_the_results": {"notes": ["By their coarse meshes of k-points, the list's energies can be several meV off.", "The crystal's relaxation began in space group I4/m with 10 atoms in the primitive cell, and didn't keep that symmetry.", "The magnetic order is undecided, since the lowest states are too close to rank with confidence. One of them has opposed spins and no net moment, and the values are for another.", "This is the lowest state found from four collinear starts. The list's distances and energies, per Np, are from rougher runs with fewer k-points, on the structure to which parallel spins first relaxed. With the two compared states relaxed and with the full k-points, the best other state lies within 0.1 meV per Np of it. The gap depends on the order: in r²SCAN and on the same k-points, another state, with opposed spins and no net moment, has a gap that is 0.07 eV wider.", "Parallel spins gain 432 meV per Np by a distortion that changes the crystal's symmetry, to which an opposed order led, and the comparison allows for that. Much of that gain may come from another filling of the f orbitals, and not from the atoms' moves.", "The list is from before parallel spins gained 432 meV per Np, so its differences hold much of that gain, and aren't couplings of the spins."]}}